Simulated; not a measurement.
{"step": "CH3CH2OH* → CH2CH2OH* + H*", "face": "Mo(110)", "about": "Part of a network of reactions for the thermal atomic layer deposition of Mo on itself. The slab was cut from the crystal at rev-vdW-DF2's lattice (a = 3.149 Å), and is 6.7 Å thick, with its lowest 50% of atoms held. In rev-vdW-DF2's tests of this slab with Cl, CO and an adatom, a finer k-mesh than the energies' moved an energy of adsorption by up to 0.03 eV (1.5%), a wider cell (where the site was the same) by 0.02 eV (0.8%), and more held layers by 0.02 eV (0.9%), where the percentages are of those energies' mean size. ", "method": "Plane-wave PAW DFT in our DFT code. rev-vdW-DF2 made the structures and vibrations, from starts that learned potentials proposed, and r²SCAN+rVV10, optB88-vdW and RPBE are single points on those structures. optB88-vdW is close kin to rev-vdW-DF2, so their agreement shows little, and RPBE has no dispersion, so it binds large fragments too weakly. A star marks what is adsorbed. Each fragment is alone in its cell on a clean face, where a film that grows is crowded and rough. Energies are electronic, with no zero-point energy unless they say so. The slab is Mo64, with its lowest 32 atoms held, in a cell of 1.12 nm² by 25 Å, with a dipole correction. Its k-mesh is 2×2 shifted for structures and 3×3 for energies, which are extrapolated from a Gaussian smearing of 0.2 eV. Each energy had a search for lower electronic states. rev-vdW-DF2's also tested for a magnet, and the other methods have spin only where it found one. Wavenumbers are with the slab held still, so by the reduced mass the stretch of a bond to one of its atoms is too low, by up to about half where that atom is much the lighter. Reactants and products are each at their lowest found, and apart, from runs that aren't among those timed here. Free molecules and solids were relaxed in rev-vdW-DF2 too, in cells and meshes of their own, and each method has one cutoff for them and the slab. Atoms count as bonded within 1.22 times the sum of their covalent radii plus 0.1 Å, and hollows of different stacking aren't told apart.", "search": "The learned potential PET-MAD began 18 scans and 40 guesses with the bonds half made, and refined the lowest, which it also tried at 24 other places. Another learned potential climbed from 32 copies of the lowest tops. DFT tried 3 of the lowest paths, and a lower one may exist. Moves between sites and conformers are taken to be faster than the step. One calculator jumped between all these structures, which is the likely cause of any warning on its trajectory's energy.", "known_errors": ["Against 15 barriers of small molecules on Ru, Rh, Ir and NiAl, derived from measurements (three are those of functionals that match molecular beams, one of them RPBE), the mean absolute error was 0.41 eV (46% of the mean size) in rev-vdW-DF2, 0.50 (55%) in r²SCAN+rVV10, 0.35 (39%) in optB88-vdW and 0.16 (18%) in RPBE. On average rev-vdW-DF2 put the 7 from the gas 0.56 eV (77%) too low, the 5 splittings on the surface 0.29 eV (31%) too low and the 3 recombinations 0.28 eV (22%) too high. In rev-vdW-DF2, 29 differences between them of over 0.2 eV (0.87 on average) were 58% off, and 86% had the right sign. So rev-vdW-DF2 missed our pass mark (0.2 eV and 25%, with differences under 50% off and 85% right in sign). RPBE met it. Trends between faces are barely tested. No measured case had a halogen, a precursor or a large ligand, or was on Mo or a silicide.", "A random 162 steps were searched again on PET-MAD alone, about three times as hard and from another seed. In rev-vdW-DF2 its top was over 0.1 eV lower (about 14% of a typical barrier) in 24, and that much higher in 11. Only 10 of the lower ones were converged saddles that lead to the products, and those were at most 0.5 eV lower.", "As a test of the program alone, VASP made r²SCAN+rVV10 single points on the same structures for 1099 steps of smaller fragments without spin. Its barriers differed from our DFT code's by a mean 0.004 eV (0.6% of their mean size), and by at most 0.03."], "outcome": "The top is a saddle that was converged on DFT's forces, with a negative curvature along its mode. DFT relaxations from its two sides gave the structures before and after it. Those could stop at 0.05 eV/Å, so either may be a shelf and no true minimum.", "top_above_the_reactants_eV": {"rev-vdW-DF2": 0.63, "r²SCAN+rVV10": 0.64, "optB88-vdW": 0.71, "RPBE": 0.92, "range": "0.29 eV, 40% of their mean size (0.08 eV without RPBE)"}, "top_above_the_free_molecule_eV": {"rev-vdW-DF2": -0.29, "r²SCAN+rVV10": -0.44, "optB88-vdW": -0.25, "RPBE": 0.78, "range": "1.22 eV, 277% of their mean size (0.19 eV without RPBE)", "signs": "differ, but only by RPBE's"}, "reaction_energy_eV": {"rev-vdW-DF2": -0.55, "r²SCAN+rVV10": -0.67, "optB88-vdW": -0.47, "RPBE": -0.18, "range": "0.49 eV, 105% of their mean size (0.20 eV without RPBE)", "signs": "agree"}, "rates": {"about": "By transition-state theory, at kT/h over the highest in free energy of the top and the two sides, with no tunnelling, diffusion or count of equivalent paths. Where two fragments meet, a constant is per site, and is to be multiplied by both coverages. The adsorbate's atoms vibrate harmonically on a rigid slab, with imaginary modes and those under 50 cm⁻¹ raised to that, which understates the entropy of what is loosely bound.", "°C": [200, 300, 400], "forward": {"rev-vdW-DF2_zero_point_change_to_the_top_eV": -0.19, "rev-vdW-DF2_prefactor_over_the_top_at_300_°C_per_s": "6.7e+11", "log10_rate_constant_per_s": {"rev-vdW-DF2": [7.0, 7.9, 8.5], "r²SCAN+rVV10": [7.0, 7.9, 8.5], "optB88-vdW": [6.2, 7.2, 8.0], "RPBE": [4.0, 5.4, 6.4], "range": [3.0, 2.5, 2.1], "range_without_RPBE": [0.8, 0.7, 0.5]}}, "backward": {"rev-vdW-DF2_zero_point_change_to_the_top_eV": -0.02, "rev-vdW-DF2_prefactor_over_the_top_at_300_°C_per_s": "1.6e+13", "log10_rate_constant_per_s": {"rev-vdW-DF2": [0.7, 3.0, 4.6], "r²SCAN+rVV10": [-0.5, 1.9, 3.7], "optB88-vdW": [0.7, 3.0, 4.5], "RPBE": [1.7, 3.7, 5.2], "range": [2.2, 1.8, 1.5], "range_without_RPBE": [1.2, 1.1, 0.9]}}, "from_the_gas": {"about": "Of an ideal gas that is trapped at every collision, and then either leaves or takes this step, on 15 sites a nm².", "collisions_per_site_and_s_at_10_Pa": [12000.0, 11000.0, 10000.0], "log10_chance_per_collision": {"rev-vdW-DF2": [-0.6, -1.1, -1.5], "r²SCAN+rVV10": [0.0, -0.2, -0.5], "optB88-vdW": [-0.9, -1.5, -1.8], "RPBE": [-11.8, -10.5, -9.5], "range": [11.8, 10.3, 9.0], "range_without_RPBE": [0.9, 1.3, 1.3]}}}, "in_rev-vdW-DF2": {"apart": {"CH3CH2OH*": "O to 2 Mo", "CH2CH2OH*": "C to 2 Mo; H to 1 Mo; O to 2 Mo", "H*": "H to 3 Mo"}, "along_the_path": {"before": {"eV_against_the_top_on_the_structures_mesh": -0.53, "parting_C1–H4_Å": 1.1, "bonded": "O to 2 Mo"}, "top": {"eV_against_the_top_on_the_structures_mesh": 0.0, "parting_C1–H4_Å": 1.54, "bonded": "C to 1 Mo; H to 1 Mo; O to 2 Mo"}, "after": {"eV_against_the_top_on_the_structures_mesh": -1.15, "parting_C1–H4_Å": 2.82, "bonded": "C to 2 Mo; H to 1 Mo; H to 3 Mo; O to 2 Mo"}}, "at_the_top": {"bonds_to_the_slab_Å": {"C1–Mo(s)": [2.46], "H4–Mo(s)": [1.87], "O8–Mo(s)": [2.31, 2.33]}, "own_bonds_Å": {"C1–H2": 1.1, "C1–H3": 1.1, "C1–C5": 1.48, "C5–H6": 1.1, "C5–H7": 1.1, "C5–O8": 1.55, "O8–H9": 0.98}, "bader_charge_e": -0.48, "bader_charges_e": {"C1": -0.2, "H2": 0.04, "H3": 0.03, "H4": -0.19, "C5": 0.3, "H6": 0.03, "H7": 0.04, "O8": -1.08, "H9": 0.56}, "work_function_eV": {"clean": 4.84, "with_it": 4.03}, "d_band_centre_of_the_bonded_atoms_when_clean_eV": -0.21, "largest_move_of_a_slab_atom_Å": 0.1, "wavenumbers_cm-1": "1004i 103 132 159 225 255 282 467 498 541 648 710 856 1004 1025 1090 1136 1211 1294 1379 1424 1497 2938 2964 3014 3034 3434", "structure_Å": "C1 0.00 0.00 2.48; H2 0.58 -0.94 2.48; H3 -0.95 -0.16 3.01; H4 -0.85 0.44 1.28; C5 0.77 1.17 2.97; H6 0.35 1.64 3.87; H7 1.84 0.96 3.09; O8 0.73 2.29 1.90; H9 0.73 3.18 2.33; Mo(s) 0.31 -0.39 0.07; Mo(s) -0.66 2.31 0.05; Mo(s) 2.14 2.20 0.05"}}, "notes": ["No barrier was sought between the gas and its adsorbed state."], "run_times": ["a search for a fragment's poses with the learned potential PET-MAD (73 atoms): 307 s on 16 vCPUs (AMD EPYC).", "a search for a step's saddles with the learned potential PET-MAD (73 atoms): 864 s on 16 vCPUs (AMD EPYC).", "rev-vdW-DF2 search for a saddle and its ends in our DFT code, with the learned potential PET-MAD choosing the steps (73 atoms): 1,142 s on 16 vCPUs (AMD EPYC).", "rev-vdW-DF2 relaxation of a slab in our DFT code (64 atoms): 29 s on 16 vCPUs (AMD EPYC).", "rev-vdW-DF2 single point on a slab in our DFT code, with a search for lower electronic states, 3 runs (64 to 73 atoms): 20 to 371 s each on 16 vCPUs (AMD EPYC).", "r²SCAN+rVV10 single point on a slab in our DFT code, with a search for lower electronic states, 2 runs (64 to 73 atoms): 166 to 214 s each on 16 vCPUs (AMD EPYC).", "optB88-vdW single point on a slab in our DFT code, with a search for lower electronic states, 2 runs (64 to 73 atoms): 41 to 216 s each on 16 vCPUs (AMD EPYC, Intel Xeon).", "RPBE single point on a slab in our DFT code, with a search for lower electronic states, 2 runs (64 to 73 atoms): 45 to 54 s each on 16 vCPUs (AMD EPYC).", "searches for saddles and their ends with a learned potential, and not DFT (73 atoms): 7 s on one shared H100.", "rev-vdW-DF2 force constants of an adsorbate by finite differences in our DFT code, 2 runs (73 atoms): 439 to 678 s each on 16 vCPUs (AMD EPYC)."]}